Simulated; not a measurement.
{"title": "Surface group's replacement, on hydroxylated hexagonal La₂O₃(0001), with 10.0 OH per nm²: aniline replaces a surface OH with NHPh, releasing H₂O", "sort": "surface group's replacement", "process": "Steps of this sort occur in a surface's treatment before or during atomic layer deposition. These molecules and this surface are one of many combinations that were calculated for comparison, and need not be a working process.", "equation": "OH* + aniline → NHPh* + H₂O", "notation": "A star marks what is bound to the surface.", "surface": "hydroxylated hexagonal La₂O₃(0001), with 10.0 OH per nm²", "molecules": ["aniline", "H₂O, water"], "series": [{"series": "on several surfaces: aniline replaces a surface OH with NHPh, releasing H₂O", "what_changes": "the surface", "here": "hydroxylated hexagonal La₂O₃(0001), with 10.0 OH per nm²"}, {"series": "on hydroxylated hexagonal La₂O₃(0001), with 10.0 OH per nm²: HY replaces a surface OH with Y, releasing H₂O", "what_changes": "the molecule HY", "here": "aniline"}], "method": {"slab": "The slab was cut from the bulk crystal, with 2 layers of five planes, of which the lowest is held. Water was split on it, at places that were sought with the learned potential PET-MAD and ranked in r²SCAN+rVV10. Its top layer is an oxyhydroxide, with one OH in twelve buried. Its back is bare and relaxed. The cell has r²SCAN+rVV10's own lattice constants. The ending has many forms. This is the lowest that a search found in this cell, and an adsorbate may bring about a lower one. For this record DFT relaxed all but the 45 held atoms of the slab's 108 (La₃₆H₁₂O₆₀), in a periodic cell of 11.79 by 11.79 Å at 120° (1.20 nm²) that is 30 Å high.", "dft": "Plane-wave PAW DFT in our DFT code, with a cutoff of 540 eV (around which the plane waves fade out), the Γ point alone, Gaussian smearing of 0.01 eV and a dipole correction. Each gas is one molecule in a box, at the same cutoff. Structures were converged on r²SCAN+rVV10's own forces, to 0.03 eV/Å unless a doubt says otherwise, by our optimiser, in which a learned potential only chooses the next point. Each energy is then a single point with a search for lower electronic states, magnetic ones included. The values in HSE06-D3(BJ), rev-vdW-DF2, RPBE and ωB97M-V are such single points on r²SCAN+rVV10's structures, and not those methods' own minima or saddles. RPBE has no dispersion term, so can put a state that dispersion binds, as it does a large adsorbed molecule, far too high. The values on a finer k-mesh are single points on the same structures. VASP 6.6.1 repeated r²SCAN+rVV10's single points, with its own PAW datasets and a cutoff of 600 eV.", "search": "Paths were searched with the potential PET-MAD (PET-MAD-S 1.6, learned from r²SCAN without spin), with D3(BJ) added. From 4 choices of reacting atoms it relaxed 358 poses with the bonds half made, tried to climb from 51 of them to saddles, and drove the bonds from 30 other starts, and found 24 paths, repeats included. The choices were of these sorts: in place of an OH bonded to two La, with the molecule's hydrogen going straight to the OH; in place of an OH bonded to two La, with the molecule's proton passed on by an OH bonded to three La. A second learned potential made 150 further searches for saddles and relaxed 200 poses of the adsorbed gas. 5 of the lowest paths were then tried in DFT. The record gives one that runs downhill from the gas if there is one, and otherwise the lowest, preferring those without side reactions. Each saddle has a negative curvature in DFT, and was followed down on both sides. A lower path, or another reaction altogether, may exist. Any barrier between the gas and the path's start wasn't searched for in DFT.", "zero_point_terms": "They are harmonic, from the vibrations of 18 atoms at and around the reacting bonds, with all the others held. Each is for r²SCAN+rVV10's own states, and needn't suit a method whose value is between others.", "warnings": "The optimiser's points go through the program's interface for dynamics, which can warn of a trajectory's energy whenever the search jumps to an unrelated structure. A real change of electronic state at a given structure shows against its single point, and is then listed as a doubt."}, "known_errors": ["This sort of step hasn't been checked against measurements. Where 17 of our saddles' energies from the gas were set against experiments, mostly for small molecules on silicon and metals, r²SCAN+rVV10 was off by 0.38 eV on average (70% of their mean size), and too low in 16. On the same structures the error was 0.30 eV (55%) in rev-vdW-DF2, 0.28 eV (51%) in RPBE.", "In 97 random steps of this kind, searched with one potential, a second search with twice the tries found a path more than 0.1 eV lower, or one with no barrier, in 16, where barriers averaged 0.9 eV. Three slower ones hadn't ended, and neither search can find a mechanism that wasn't among its routes.", "On our structures, mostly of non-metals, VASP's single points repeated 133 of r²SCAN+rVV10's barriers to 0.008 eV on average (1% of their mean size), and 159 reaction energies to 0.012 eV (1%). A finer k-mesh moved such values by under 0.01 eV on average (under 1%), and by 0.17 eV at most.", "Energies are electronic ones, extrapolated to no smearing, with no zero-point, thermal or entropy terms and no spin–orbit coupling. They hold for this slab and coverage, and the slab's size wasn't varied for this case."], "doubts": ["Some of these results are doubtful; see the notes after them."], "reacting_bonds": {"site_and_mechanism": "in place of an OH bonded to two La, with the molecule's hydrogen going straight to the OH", "bonds_to_form": ["H116–O101", "La78–N109"], "bonds_to_break": ["N109–H116"], "bonds_free_to_break_or_stay": ["La78–O101", "La80–O101"]}, "outcome": "One saddle was found on the path. The path's largest rise is from the adsorbed complex to the products apart.", "values": [{"quantity": "barrier, for a part of the step"}, {"quantity": "saddle's energy from the gas, for a part of the step"}, {"quantity": "reverse barrier, for a part of the step"}, {"quantity": "largest rise"}, {"quantity": "adsorption energy", "definition": "The energy of the adsorbed complex less that of the reactants apart. It's negative where the gas binds. The value includes a change of the surface's own, in which La81–O102 parted. Places near the reacting sites were searched, and DFT also began from the lowest pose of a separate search over the whole face.", "eV": {"r²SCAN+rVV10": -1.11, "HSE06-D3(BJ)": -1.3, "rev-vdW-DF2": -0.92, "RPBE": 0.27, "ωB97M-V": -1.11, "r²SCAN+rVV10 on a finer k-mesh": -1.11, "r²SCAN+rVV10 in VASP": -1.13}, "agreement": "The slab's 4 methods with dispersion agree on the sign, and span 0.38 eV, or 34% of r²SCAN+rVV10's value. RPBE, without dispersion, has the opposite sign to r²SCAN+rVV10.", "zero_point_term_to_add_eV": {"r²SCAN+rVV10": 0.04}}, {"quantity": "reaction energy"}, {"quantity": "reaction energy to the lowest product found"}, {"quantity": "reaction energy before anything leaves"}, {"quantity": "desorption energy of what leaves"}], "notes": ["Where two minima follow each other on the path, the saddle between them wasn't located. They can differ in conformation or in bonding.", "No rate is given, since the barrier or the vibrations that were calculated don't support one."], "states": {"about": "All of these are r²SCAN+rVV10's, unless a key names another method. An atom's number is its place in the cell, and a bonded neighbour is any atom within about 1.3 times the sum of the covalent radii, which at a saddle can be a mere contact. Energies count from the surface before the step, with any arriving gas far away. An imaginary wavenumber is from DFT's curvature along a direction that the optimiser's model gave, so its size is a lower limit. Stiff vibrations are the harmonic ones above 1300 cm⁻¹, of the atoms around the reacting bonds alone. A slab's gap and edges are those of the whole thin slab at its k-points, surface states and underside included, so they aren't the material's own. Where a molecule has no bound empty level, its LUMO is a state of its box. The dipole is the whole cell's, and is positive where its positive end is on top.", "in_order": [{"state": "the surface before the step", "is": "a minimum", "lengths_Å": {"La78–O101": 2.5, "La80–O101": 2.48}, "stiff_vibrations_per_cm": [3828], "bonded_neighbours_Å": {"La78": "8 O at 2.44 to 2.71", "La80": "8 O at 2.33 to 2.79", "O101": "H104 0.96, La80 2.48, La78 2.50"}, "bader_charges_e": {"La78": 2.17, "La80": 2.15, "O101": -1.28}, "gap_eV": {"r²SCAN+rVV10": 3.76, "HSE06-D3(BJ)": 4.39}, "band_edges_from_the_vacuum_eV": {"r²SCAN+rVV10": {"highest_filled": -4.61, "lowest_empty": -0.85}, "HSE06-D3(BJ)": {"highest_filled": -5.22, "lowest_empty": -0.83}}, "dipole_e_Å": 0.69}, {"state": "the arriving gas", "is": "a molecule of C₆H₇N", "lengths_Å": {"N109–H116": 1.01}, "bonded_neighbours_Å": {"N109": "H117 1.01, H116 1.01, C110 1.39", "H116": "N109 1.01"}, "bader_charges_e": {"N109": -1.15, "H116": 0.39}, "homo_lumo_gap_eV": {"r²SCAN+rVV10": 4.29, "HSE06-D3(BJ)": 5.05}}, {"state": "the adsorbed complex", "is": "a minimum off the path, the lowest that was found with the gas whole, which may lie at another site", "energy_eV": -1.11, "lengths_Å": {"N109–H116": 1.03, "N109–La81": 2.85, "H116–La81": 2.99}, "bonded_neighbours_Å": {"La81": "O82 2.29, O72 2.40, O86 2.41, O67 2.46, O90 2.60, O65 2.80, N109 2.85", "N109": "H117 1.02, H116 1.03, C110 1.38, La81 2.85", "H116": "N109 1.03"}, "bader_charges_e": {"La81": 2.12, "N109": -1.3, "H116": 0.49, "sum over the atoms from the gas": -0.01}, "gap_eV": {"r²SCAN+rVV10": 3.42, "HSE06-D3(BJ)": 4.36}, "dipole_e_Å": 0.64, "other_bonds_since_the_reactants": "La81–N109 formed, and La81–O102 parted"}, {"state": "the path's start", "is": "a minimum", "energy_eV": -0.67, "lengths_Å": {"H116–O101": 2.0, "La78–N109": 3.56, "N109–H116": 1.02, "La78–O101": 2.51, "La80–O101": 2.55}, "bonded_neighbours_Å": {"La78": "8 O at 2.43 to 2.75", "La80": "8 O at 2.32 to 2.81", "O101": "H104 0.97, La78 2.51, La80 2.55", "N109": "H117 1.01, H116 1.02, C110 1.39", "H116": "N109 1.02"}, "bader_charges_e": {"La78": 2.18, "La80": 2.16, "O101": -1.3, "N109": -1.23, "H116": 0.46, "sum over the atoms from the gas": 0.01}, "gap_eV": {"r²SCAN+rVV10": 3.27, "HSE06-D3(BJ)": 4.21}, "dipole_e_Å": 0.71, "other_bonds_since_the_reactants": "La74–O86 parted"}, {"state": "intermediate 1", "is": "a minimum", "energy_eV": -0.17, "lengths_Å": {"H116–O101": 1.06, "La78–N109": 3.43, "N109–H116": 1.57, "La78–O101": 2.71, "La80–O101": 2.67}, "other_bonds_since_the_reactants": "La74–O86 parted"}, {"state": "the saddle", "is": "a saddle", "energy_eV": -0.01, "lengths_Å": {"H116–O101": 0.96, "La78–N109": 3.14, "N109–H116": 2.8, "La78–O101": 2.77, "La80–O101": 2.67}, "angles_deg": {"N109–H116–O101": 107, "La78–O101–H116": 116, "La80–O101–H116": 138, "H116–N109–La78": 67, "O101–La78–N109": 65}, "imaginary_wavenumber_per_cm": 154, "bonded_neighbours_Å": {"La78": "8 O at 2.40 to 2.92, H99 2.59, N109 3.14", "La80": "8 O at 2.27 to 2.74", "O101": "H116 0.96, H104 1.03, La80 2.67, La78 2.77", "N109": "H117 1.02, C110 1.35, La78 3.14", "H116": "O101 0.96"}, "bader_charges_e": {"La78": 2.17, "La80": 2.15, "O101": -1.27, "N109": -1.25, "H116": 0.58}, "gap_eV": {"r²SCAN+rVV10": 3.22, "HSE06-D3(BJ)": 3.61}, "dipole_e_Å": 0.26, "other_bonds_since_the_reactants": "La74–O86 parted"}, {"state": "the path's end", "is": "a minimum", "energy_eV": -0.22, "lengths_Å": {"H116–O101": 1.0, "La78–N109": 3.09, "N109–H116": 3.75, "La78–O101": 2.62, "La80–O101": 2.88}, "bonded_neighbours_Å": {"La78": "O90 2.38, O87 2.43, O84 2.45, O66 2.50, O93 2.62, O101 2.62, O72 2.78, H99 2.53, N109 3.09", "La80": "8 O at 2.30 to 3.02", "O101": "H104 0.99, H116 1.00, La78 2.62, La80 2.88", "N109": "H117 1.02, C110 1.35, La78 3.09", "H116": "O101 1.00"}, "bader_charges_e": {"La78": 2.17, "La80": 2.12, "O101": -1.31, "N109": -1.28, "H116": 0.63}, "gap_eV": {"r²SCAN+rVV10": 3.13, "HSE06-D3(BJ)": 3.55}, "dipole_e_Å": 0.12, "other_bonds_since_the_reactants": "La75–O86 formed, and La74–O86 and La77–O89 parted"}, {"state": "the surface after the step", "is": "a minimum", "lengths_Å": {"La78–N109": 2.7}, "bonded_neighbours_Å": {"La78": "O87 2.40, O84 2.41, O90 2.44, O66 2.48, O93 2.72, O89 2.72, H99 2.58, N109 2.70", "La80": "O85 2.32, O84 2.33, O89 2.42, O92 2.60, O71 2.62, O69 2.66, O88 2.69", "N109": "H117 1.02, C110 1.36, La78 2.70"}, "bader_charges_e": {"La78": 2.17, "La80": 2.15, "N109": -1.25}, "gap_eV": {"r²SCAN+rVV10": 3.19, "HSE06-D3(BJ)": 3.61}, "band_edges_from_the_vacuum_eV": {"r²SCAN+rVV10": {"highest_filled": -4.45, "lowest_empty": -1.26}, "HSE06-D3(BJ)": {"highest_filled": -4.83, "lowest_empty": -1.21}}, "dipole_e_Å": 0.29, "other_bonds_since_the_reactants": "La75–O86 and La78–O89 formed, and La74–O86 and La77–O89 parted"}, {"state": "the leaving gas", "is": "a molecule of H₂O", "lengths_Å": {"H116–O101": 0.96}, "stiff_vibrations_per_cm": [1642, 3811, 3915], "bonded_neighbours_Å": {"O101": "H116 0.96, H104 0.96", "H116": "O101 0.96"}, "bader_charges_e": {"O101": -1.14, "H116": 0.57}, "homo_lumo_gap_eV": {"r²SCAN+rVV10": 7.22, "HSE06-D3(BJ)": 7.97}}]}, "structures": {"about": "Positions in Å of the reacting groups and the atoms that hold them, with the vacuum along +z. The slab is periodic in its plane, so two bonded atoms may be printed a cell apart. The minima and saddles are r²SCAN+rVV10's.", "the path's start": "La78 0.00 11.00 15.80; La80 -2.02 8.03 15.97; O101 -1.12 9.72 17.65; H104 -2.02 9.98 17.89; N109 0.23 11.75 19.28; C110 -0.61 12.75 19.74; C111 -0.12 14.06 19.89; C112 -0.97 15.09 20.28; C113 -2.32 14.84 20.51; C114 -2.81 13.55 20.36; C115 -1.97 12.51 19.98; H116 -0.22 10.86 19.02; H117 1.13 11.67 19.71; H118 0.92 14.27 19.68; H119 -0.57 16.09 20.39; H120 -2.99 15.65 20.80; H121 -3.85 13.34 20.56; H122 -2.35 11.50 19.89", "the saddle": "La78 0.05 11.05 15.94; La80 -2.09 7.99 15.82; O101 -1.52 9.70 17.78; H104 -2.55 9.76 17.80; N109 0.59 11.83 18.93; C110 -0.22 12.84 19.32; C111 0.14 14.19 19.05; C112 -0.69 15.25 19.38; C113 -1.92 15.05 20.00; C114 -2.29 13.73 20.30; C115 -1.47 12.66 19.97; H116 -1.17 9.67 18.68; H117 0.29 10.97 19.37; H118 1.12 14.39 18.63; H119 -0.33 16.26 19.18; H120 -2.56 15.88 20.29; H121 -3.23 13.55 20.82; H122 -1.78 11.65 20.24", "the path's end": "La78 0.17 11.05 15.96; La80 -2.12 8.09 15.72; O101 -0.79 9.50 17.85; H104 -1.77 9.53 17.98; N109 0.71 11.98 18.86; C110 -0.11 12.96 19.27; C111 0.25 14.33 19.06; C112 -0.59 15.37 19.42; C113 -1.84 15.13 20.00; C114 -2.21 13.81 20.23; C115 -1.38 12.75 19.88; H116 -0.44 8.56 17.84; H117 0.32 11.08 19.11; H118 1.25 14.54 18.68; H119 -0.24 16.39 19.27; H120 -2.48 15.95 20.31; H121 -3.16 13.60 20.72; H122 -1.69 11.73 20.09"}, "notes_on_the_results": {"doubts": ["The old group bridged, but at the path's end N109 has no bond to La80. ", "N109–H116 parted between the path's start and intermediate 1, where no saddle was located, so the saddles given are those of other parts of the step.", "The path's start lies 0.44 eV above the adsorbed complex. No path up to it was converged, so a higher saddle may lie there. Or a much easier way may start from that complex.", "Intermediate 1 lies 0.50 eV above the path's start. No path up to it was converged, so a higher saddle may lie there.", "At the saddle none of the step's own bonds is clearly forming or breaking: each is either well beyond a bond's length or little changed by the unstable mode, in which H116 moves most. So it's either a very loose saddle or that of another motion on the way, such as a group's turning. Values that rest on it are this path's, and a better path may lie lower.", "In the adsorbed complex, from which the barrier counts, the gas is bonded to La81 and not to the reacting site. It binds there by 1.11 eV in r²SCAN+rVV10, so much of that value may be its release, and not the reaction's own barrier."]}, "run_times": ["search for the step's paths with the learned potential PET-MAD and D3(BJ), 2 runs (122 atoms): 5,114 to 8,557 s each on 16 vCPUs (AMD EPYC, Intel Xeon).", "first guesses at the step's saddles with the learned potential PET-MAD and D3(BJ), 2 runs (122 atoms): 364 to 530 s each on 16 vCPUs (AMD EPYC).", "searches for saddles and their ends with a learned potential, and not DFT, 6 runs (122 atoms): 34 to 569 s each on one shared H100.", "relaxations with a learned potential, and not DFT, 3 runs (119 to 122 atoms): 30 to 51 s each on one shared H100.", "checks of the proposed structures with the learned potential PET-MAD and D3(BJ), 3 runs (122 atoms): 52 to 393 s each on 8 vCPUs (AMD EPYC).", "r²SCAN+rVV10 relaxation in our DFT code, with the learned potential PET-MAD choosing the steps, 16 runs (108 to 122 atoms): 58 to 505 s each on 16 vCPUs (AMD EPYC, AMD EPYC 9755, Intel Xeon).", "r²SCAN+rVV10 single point in our DFT code, with a search for lower electronic states, 24 runs (108 to 122 atoms): 65 to 835 s each on 16 vCPUs (AMD EPYC, AMD EPYC 9755, Intel Xeon, Intel Xeon Platinum 8488C).", "r²SCAN+rVV10 relaxation of a molecule in our DFT code, with the learned potential PET-MAD choosing the steps, 3 runs (3 to 14 atoms): 32 to 45 s each on 8 vCPUs (AMD EPYC, Intel Xeon).", "r²SCAN+rVV10 single point of a molecule in our DFT code, with a search for lower electronic states, 6 runs (3 to 14 atoms): 19 to 72 s each on 8 vCPUs (AMD EPYC, Intel Xeon).", "r²SCAN+rVV10 search for saddles and their ends in our DFT code, with the learned potential PET-MAD choosing the steps, 2 runs (122 atoms): 2,486 to 10,697 s each on 16 vCPUs (AMD EPYC, Intel Xeon).", "search for the lowest product with the learned potential PET-MAD and D3(BJ) (122 atoms): 501 s on 16 vCPUs (AMD EPYC).", "rev-vdW-DF2 single point of a molecule in our DFT code, with a search for lower electronic states, 3 runs (3 to 14 atoms): 18 to 34 s each on 8 vCPUs (AMD EPYC, Intel Xeon).", "RPBE single point of a molecule in our DFT code, with a search for lower electronic states, 3 runs (3 to 14 atoms): 8 to 19 s each on 8 vCPUs (AMD EPYC, Intel Xeon).", "HSE06-D3(BJ) single point of a molecule in our DFT code, with a search for lower electronic states, 3 runs (3 to 14 atoms): 17 to 44 s each on 8 vCPUs (AMD EPYC, Intel Xeon).", "ωB97M-V single point of a molecule in our DFT code, with a search for lower electronic states, 3 runs (3 to 14 atoms): 45 to 121 s each on 8 vCPUs (AMD EPYC, Intel Xeon).", "rev-vdW-DF2 single point in our DFT code, with a search for lower electronic states, 4 runs (108 to 122 atoms): 65 to 168 s each on 16 vCPUs (AMD EPYC, AMD EPYC 9755, Intel Xeon).", "RPBE single point in our DFT code, with a search for lower electronic states, 4 runs (108 to 122 atoms): 53 to 92 s each on 16 vCPUs (AMD EPYC, AMD EPYC 9755, Intel Xeon).", "HSE06-D3(BJ) single point in our DFT code, with a search for lower electronic states (108 atoms): 20 s on one H200.", "ωB97M-V single point in our DFT code, with a search for lower electronic states (108 atoms): 35 s on one H200.", "HSE06-D3(BJ) single point in our DFT code, with a search for lower electronic states, 2 runs (119 to 122 atoms): 277 to 572 s each on 16 vCPUs (AMD EPYC, AMD EPYC 9755).", "ωB97M-V single point in our DFT code, with a search for lower electronic states, 2 runs (119 to 122 atoms): 763 to 2,308 s each on 16 vCPUs (AMD EPYC, AMD EPYC 9755).", "r²SCAN+rVV10 force constants by finite differences in our DFT code, 9 runs (108 to 122 atoms): 340 to 2,434 s each on 16 vCPUs (AMD EPYC, AMD EPYC 9755, Intel Xeon, Intel Xeon 6975P-C).", "r²SCAN+rVV10 force constants by finite differences in our DFT code, 4 runs (3 to 14 atoms): 49 to 548 s each on 8 vCPUs (AMD EPYC, Intel Xeon).", "HSE06-D3(BJ) single point in our DFT code, with a search for lower electronic states (119 atoms): 18 s on one H100.", "ωB97M-V single point in our DFT code, with a search for lower electronic states (119 atoms): 36 s on one H100.", "rev-vdW-DF2 single points on 5 structures in our DFT code, with a search for lower electronic states (122 atoms): 482 s on 16 vCPUs (Intel Xeon 6975P-C).", "RPBE single points on 5 structures in our DFT code, with a search for lower electronic states (122 atoms): 538 s on 16 vCPUs (AMD EPYC 9755).", "HSE06-D3(BJ) single points on 5 structures in our DFT code, with a search for lower electronic states (122 atoms): 79 s on one H100.", "ωB97M-V single points on 5 structures in our DFT code, with a search for lower electronic states (122 atoms): 182 s on one H100.", "r²SCAN+rVV10 single points on 5 structures in our DFT code, with a search for lower electronic states (122 atoms): 3,155 s on 16 vCPUs (Intel Xeon 6975P-C).", "search for paths from the adsorbed complex with the learned potential PET-MAD and D3(BJ) (122 atoms): 5,187 s on 8 vCPUs (AMD EPYC 9755).", "r²SCAN+rVV10 search for a saddle in our DFT code, with the learned potential PET-MAD choosing the steps (122 atoms): 257 s on 16 vCPUs (Intel Xeon 6975P-C)."]}